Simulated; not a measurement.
{"formula": "HgO", "space_group": "P3_221", "property": "pair of antisites", "of": {"defect": "Hg and O on each other's sites", "charge": 0}, "method": {"name": "r²SCAN+rVV10 supercell, relaxed in a fixed cell", "program": "dft", "known_error": "It wasn't checked against measurement; in seven tests a larger cell changed it by up to 0.34 eV, and may change it by more where the two atoms aren't neighbours or leave their sites."}, "notes": ["DFT relaxed at least one pair, and any others may have been relaxed only by a learned potential (PET-OMat).", "Only the neutral defect was calculated, though in a crystal with a gap a charged one may cost less.", "The values leave out spin–orbit coupling.", "The remaining notes are on the crystal's structure and ground state.", "The gap in r²SCAN+rVV10 is typically 20 to 30% too narrow, by our tests."], "caution": "Some of these results are doubtful; see the notes after them.", "values": {"energy_to_exchange_two_nearby_atoms_eV": null}, "structure": {"cell": {"a": 3.567, "c": 8.733}, "sites": [["Hg", "3a", 0.2426, 0, "2/3"], ["O", "3b", 0.5371, 0, "1/6"]], "relaxed_in": "r²SCAN+rVV10", "starting_structure": "a calculated one from the Materials Project"}, "ground_state": {"method": "r²SCAN+rVV10", "program": "dft", "energy_above_hull_meV_per_atom": 0, "magnetic_order": "none"}, "notes_on_the_results": {"notes": ["Its energy isn't settled. No pair that was calculated stays exchanged: on relaxing, an atom goes back to its own site."]}, "run_times": {"this_property": ["The learned potential PET-OMat, relaxations of a supercell with an antisite pair, 2 runs (72 atoms): 33 s (1 defect position) and 34 s (2 defect positions) on 16 vCPUs (AMD EPYC).", "r²SCAN+rVV10 relaxation in a fixed cell, 3 runs (72 atoms, 9 k-points): from 97 s (15 steps) to 2.4 min (17 steps) on 16 vCPUs (AMD EPYC), summing to 5.7 min.", "r²SCAN+rVV10 single point, 6 runs (72 atoms, 9 k-points, spin-polarised): 53 to 72 s each on 16 vCPUs (AMD EPYC), summing to 6.1 min.", "r²SCAN+rVV10 single point, 2 runs (6 atoms): 4 s (108 k-points) and 6 s (192 k-points) on 4 vCPUs (AMD EPYC).", "Together these used 3.5 vCPU-hours.", "Its runs, timed or not, include those on the perfect crystal."]}}